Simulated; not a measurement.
{"formula": "LiPdCl4", "space_group": "P-1", "property": "magnetic ground state among collinear orders", "method": {"name": "r²SCAN+rVV10", "program": "dft", "known_error": "On insulators without a U in our tests, it told rightly whether a magnet has a net moment or is an antiferromagnet in 124 of 135, missed measured ordered moments by 0.4 μB on average, and gave an order to 9 of 22 that really have none. Its competing phases and elements may have used any of our builds. Put on one zero, their energies agreed within 0.13 meV per atom in nine of ten, but about one magnetic run in fifty ended in another state."}, "notes": ["The moments are spins alone, and a site's is that within a sphere whose radius is about 0.4 of its atom's shortest bond.", "A label such as Cl1 counts that element's sites, in the structure's order.", "Without a U, the gap in r²SCAN+rVV10 of a compound with moments on an open d shell can be several times too narrow."], "caution": "Some of these results are doubtful; see the notes after them.", "values": {"magnetic_order": "antiferromagnetic", "kind_of_order_is_decided_in_this_method": true, "net_moment_μB_per_formula_unit": 0.0, "site_moments_μB": {"Pd": [0.54, -0.54], "Cl1": [0.17, -0.17, 0.1, -0.1]}, "list_of_orders": [{"order": "the ground state's order (spins opposed in half of the Pd–Pd pairs at 3.62 Å, none at 5.96 Å and none at 7.05 Å)", "energy_meV_per_magnetic_atom": -3.8}, {"order": "spins opposed in half of the Pd–Pd pairs at 3.62 Å, all at 5.96 Å and none at 7.05 Å", "energy_meV_per_magnetic_atom": -2.4}, {"order": "spins opposed in half of the Pd–Pd pairs at 3.62 Å, all at 5.96 Å and all at 7.05 Å", "energy_meV_per_magnetic_atom": -2.4}, {"order": "spins opposed in none of the Pd–Pd pairs at 3.62 Å, all at 5.96 Å and all at 7.05 Å", "energy_meV_per_magnetic_atom": -1.3}, {"order": "parallel spins", "energy_meV_per_magnetic_atom": 0}, {"order": "spins opposed in all of the Pd–Pd pairs at 3.62 Å, all at 5.96 Å and all at 7.05 Å", "energy_meV_per_magnetic_atom": 12.5}]}, "structure": {"cell": {"a": 3.619, "b": 6.125, "c": 5.963, "alpha": 101.05, "beta": 104.42, "gamma": 91.13}, "sites": [["Li", "1a", 0, 0, 0], ["Pd", "1e", 0.5, 0.5, 0], ["Cl", "2i", 0.1375, 0.387, 0.2424], ["Cl", "2i", 0.3982, 0.1435, 0.7648]], "relaxed_in": "r²SCAN+rVV10", "starting_structure": "a calculated one from the Alexandria database"}, "ground_state": {"method": "r²SCAN+rVV10", "program": "dft", "energy_above_hull_meV_per_atom": 20}, "notes_on_the_results": {"notes": ["By their coarse meshes of k-points, the list's energies can be several meV off.", "Spins are opposed in half of the Pd–Pd pairs at 3.62 Å. The spins form (1 −1 0) layers 3.1 Å apart, two up and two down.", "This is the lowest state found from 16 collinear starts. The list's distances and energies, per Pd, are from rougher runs with fewer k-points, on the structure relaxed from parallel spins. With the two compared states relaxed and with the full k-points, this state lies 3.9 meV per Pd below parallel spins. The list leaves out further states, from −0.9 up."]}}